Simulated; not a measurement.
{"formula": "Nb3V8Mo", "space_group": "P3m1", "property": "relaxed structure and formation energy", "method": {"name": "r²SCAN", "program": "dft", "known_error": "On alloys and other crystals with few anions or none in our tests, it missed measured formation enthalpies by 0.05 eV per atom and volumes by 1.5% on average. Its competing phases and elements may have used any of our builds. Put on one zero, their energies agreed within 0.13 meV per atom in nine of ten, but about one magnetic run in fifty ended in another state."}, "notes": ["A learned potential took the relaxation's first steps, and DFT finished it. No distortion of lower symmetry was looked for, except any that an order of spins or orbitals brings, so the crystal may be unstable against one.", "The hull is built from a list of measured and predicted phases of these elements, in the same method. Most of those were relaxed by a learned potential and then loosely by DFT, which in a few left the potential's cell as it was.", "In our tests the cohesive energies of 22 transition metals missed by 0.4 eV per atom on average, and a compound carries its elements' errors in proportion.", "The states at the Fermi level are averaged over about 0.1 eV.", "A label such as Nb1 counts that element's sites, in the structure's order.", "The formation energy is relative to bcc Nb, bcc V and bcc Mo.", "Our list of phases has no other structure of this formula, so none was compared."], "structure": {"cell": {"a": 5.055, "c": 8.048}, "sites": [["Nb", "1a", 0, 0, 0], ["Nb", "1a", 0, 0, 0.3789], ["Nb", "1b", "1/3", "2/3", 0.5036], ["V", "1c", "2/3", "1/3", 0.4404], ["V", "1c", "2/3", "1/3", 0.9393], ["V", "3d", 0.4974, 0.5026, 0.1869], ["V", "3d", 0.8356, 0.1644, 0.6926], ["Mo", "1b", "1/3", "2/3", 0.8797]], "relaxed_in": "r²SCAN", "before_relaxation": {"source": "a calculated one from the Alexandria database", "space_group": "P3m1", "cell": {"a": 5.077, "c": 8.083}, "sites": [["Nb", "1a", 0, 0, 0], ["Nb", "1a", 0, 0, 0.3789], ["Nb", "1b", "1/3", "2/3", 0.5036], ["V", "1c", "2/3", "1/3", 0.4403], ["V", "1c", "2/3", "1/3", 0.9392], ["V", "3d", 0.4971, 0.5029, 0.187], ["V", "3d", 0.8359, 0.1641, 0.6924], ["Mo", "1b", "1/3", "2/3", 0.8796]]}}, "values": {"formation_energy_eV_per_atom": -0.054, "energy_above_hull_meV_per_atom": 19, "cohesive_energy_eV_per_atom": 5.25, "band_gap_eV": 0.0, "states_at_fermi_level_per_eV_per_atom": 0.63, "unenhanced_sommerfeld_coefficient_mJ_per_K2_per_mol_of_atoms": 1.49, "density_g_per_cm3": 7.29, "volume_Å3_per_atom": 14.84, "magnetic_order": "none", "dimensions_of_bonding": 3, "is_polar": true, "nearest_neighbours_Å": {"V–V": 2.48, "Nb–V": 2.86, "V–Mo": 2.86}, "neighbours": {"Nb1": "12 V (3 at 2.86, 6 at 2.94 and 3 at 2.96 Å), 1 Nb at 3.05 Å and 3 Mo at 3.07 Å", "Nb2": "12 V (3 at 2.91 and 9 at 2.96 Å) and 4 Nb (1 at 3.05 and 3 at 3.09 Å)", "Nb3": "12 V (3 at 2.93, 6 at 2.95 and 3 at 2.96 Å), 1 Mo at 3.03 Å and 3 Nb at 3.09 Å", "V1": "6 V (3 at 2.51 and 3 at 2.52 Å) and 6 Nb at 2.96 Å [icosahedron]", "V2": "6 V at 2.48 Å, 3 Mo at 2.96 Å and 3 Nb at 2.96 Å [icosahedron]", "V3": "6 V at 2.48 to 2.57 Å, 1 Mo at 2.86 Å and 5 Nb (1 at 2.93, 2 at 2.94 and 2 at 2.96 Å) [icosahedron]", "V4": "6 V at 2.48 to 2.56 Å, 4 Nb (1 at 2.86, 1 at 2.91 and 2 at 2.95 Å) and 2 Mo at 2.94 Å [icosahedron]", "Mo": "12 V (3 at 2.86, 6 at 2.94 and 3 at 2.96 Å) and 4 Nb (1 at 3.03 and 3 at 3.07 Å)"}, "lowest_mixture_of_other_formulas": [{"formula": "NbV2", "space_group": "P6_3/mmc", "share_of_atoms": 0.75, "formation_energy_eV_per_atom": -0.063, "structure_is_by_analogy": true}, {"formula": "V3Mo2", "space_group": "R-3m", "share_of_atoms": 0.2, "formation_energy_eV_per_atom": -0.121, "structure_is_by_analogy": true}, {"formula": "V14Mo", "space_group": "P-1", "share_of_atoms": 0.05, "formation_energy_eV_per_atom": -0.04, "structure_is_from": "our own calculations"}], "energy_above_that_mixture_meV_per_atom": 19}, "notes_on_the_results": {"notes": ["No lower state came from starting with parallel or opposed spins."]}, "run_times": {"relaxation_and_ground_state": ["The learned potential PET-OMat, first guess at the structure, which DFT may not use (12 atoms): 9 s on 4 vCPUs (AMD EPYC).", "r²SCAN single point, 15 runs (12 atoms): from 16 s (240 k-points, light settings) to 34 s (240 k-points, spin-polarised, light settings) on 4 vCPUs (AMD EPYC), summing to 7.3 min.", "r²SCAN single point, 6 runs (spin-polarised, light settings): from 21 s (12 atoms, 240 k-points) to 56 s (24 atoms, 144 k-points) on 16 vCPUs (AMD EPYC), summing to 3.5 min.", "r²SCAN relaxation (12 atoms, 288 k-points, 5 steps): 16 s on 16 vCPUs (AMD EPYC).", "r²SCAN single point with band energies (12 atoms, 288 k-points, bands at 173 k-points): 13 s on 16 vCPUs (AMD EPYC).", "Together these used 93 vCPU-minutes."]}}